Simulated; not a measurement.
{"formula": "InHfSbO6", "space_group": "P-31c", "property": "lattice thermal conductivity", "of": {"temperature_K": 600}, "method": {"name": "the phonons' Boltzmann equation with three-phonon, four-phonon and isotope scattering, and wave-like tunnelling between branches, on forces from r²SCAN", "program": "The DFT code, phono3py 4.13 and FourPhonon 1.3, with our own scripts for the force constants", "known_error": "In our test of r²SCAN near 300 K on 44 crystals that are bonded in three dimensions, it lay typically 13% above single crystals' measured values and 50% above polycrystals', and one in ten was off by a factor of 2."}, "notes": ["The crystal is taken as perfectly ordered, and any mixing of its elements on one kind of site, as in a solid solution, would usually lower the conductivity, and greatly if their masses differ widely.", "The conductivity is a mean over directions, for the perfect lattice as it is at 0 K, whether or not that survives to this temperature.", "The force constants were fitted to the forces in 78 randomly displaced supercells, with Born charges found by perturbation theory with r²SCAN.", "The strongest bonds set the cubic forces' share, which says little of a loosely held atom.", "The carriers' medians are weighted by the heat that each mode carries, and that of the free path needn't be the product of the other two. These medians follow whichever modes still carry the heat, so more scattering can raise them.", "Branches are counted from the lowest at each wavevector.", "The phonons' mesh has 405 wavevectors, and a listed mode's share of the heat is that of all its equivalent wavevectors together. The modes nearest Γ also stand for the longer waves that the mesh misses, so their shares, and those of the lowest frequencies, depend on the mesh.", "Tunnelling between branches is in the conductivity, and is left out of the shares of the heat and of the medians.", "Wavevectors q are in the reciprocal axes of the conventional cell.", "The values leave out spin–orbit coupling.", "The remaining notes are on the crystal's structure and ground state.", "The gap in r²SCAN is typically 20 to 30% too narrow, by our tests."], "structure": {"cell": {"a": 5.314, "c": 9.111}, "sites": [["In", "2b", 0, 0, 0], ["Hf", "2c", "1/3", "2/3", 0.25], ["Sb", "2d", "2/3", "1/3", 0.25], ["O", "12i", 0.0134, 0.3552, 0.6325]], "relaxed_in": "r²SCAN", "starting_structure": "a calculated one from the Alexandria database"}, "values": {"conductivity_W_per_m_K": 4.6, "conductivity_by_axis_W_per_m_K": {"a": 4.8, "b": 4.8, "c": 4.1}, "isotopically_pure_conductivity_W_per_m_K": 4.6, "conductivity_in_100_nm_grains_W_per_m_K": 3.3, "conductivity_by_axis_within_one_100_nm_grain_W_per_m_K": {"a": 3.4, "b": 3.4, "c": 3.0}, "frequency_below_which_heat_is_carried_in_100_nm_grains_cm-1": {"50%": 77, "90%": 289}, "percent_of_heat_by_the_lowest_three_branches_in_100_nm_grains": 52, "lattice_thermal_diffusivity_mm2_per_s": 1.5, "isochoric_heat_capacity_MJ_per_m3_K": 3.09, "heat_carriers": {"median_free_path_nm": 33, "median_speed_km_per_s": 2.8, "median_lifetime_ps": 7.9, "percent_of_heat_capacity_that_carries_half_the_heat": 0.53}, "frequency_below_which_heat_is_carried_cm-1": {"50%": 59, "90%": 217}, "percent_of_heat_by_frequency_cm-1": {"0 to 50": 35, "50 to 100": 37, "100 to 150": 11, "150 to 200": 5, "200 to 250": 2, "250 to 300": 3, "300 to 350": 2, "over 350": 4}, "percent_of_heat_by_branch": {"1": 21, "2": 22, "3": 21, "4": 3, "5": 4, "6": 4, "7 to 54": 24}, "modes_that_carry_the_most_heat": [{"branch": 3, "at": "q = (1/9, 0, 0)", "equivalent_wavevectors": 6, "frequency_cm-1": 52, "speed_km_per_s": 6.3, "lifetime_ps": 18, "percent_of_heat": 8.9}, {"branch": 1, "at": "q = (1/9, 0, 1/5)", "equivalent_wavevectors": 12, "frequency_cm-1": 31, "speed_km_per_s": 2.7, "lifetime_ps": 52, "percent_of_heat": 8.1}, {"branch": 2, "at": "q = (1/9, 0, 0)", "equivalent_wavevectors": 6, "frequency_cm-1": 27, "speed_km_per_s": 3.2, "lifetime_ps": 55, "percent_of_heat": 7.1}, {"branch": 3, "at": "q = (1/9, 0, 1/5)", "equivalent_wavevectors": 12, "frequency_cm-1": 63, "speed_km_per_s": 5.6, "lifetime_ps": 7.5, "percent_of_heat": 4.9}, {"branch": 3, "at": "q = (0, 0, 1/5)", "equivalent_wavevectors": 2, "frequency_cm-1": 36, "speed_km_per_s": 4.8, "lifetime_ps": 45, "percent_of_heat": 4.2}, {"branch": 2, "at": "q = (1/9, 0, 1/5)", "equivalent_wavevectors": 12, "frequency_cm-1": 35, "speed_km_per_s": 3.1, "lifetime_ps": 17, "percent_of_heat": 3.4}, {"branch": 1, "at": "q = (1/9, 0, 2/5)", "equivalent_wavevectors": 12, "frequency_cm-1": 47, "speed_km_per_s": 2.5, "lifetime_ps": 21, "percent_of_heat": 2.2}, {"branch": 1, "at": "q = (1/9, 0, 0)", "equivalent_wavevectors": 6, "frequency_cm-1": 26, "speed_km_per_s": 3.2, "lifetime_ps": 17, "percent_of_heat": 2.1}], "heat_capacity_weighted_anharmonic_linewidth_percent_of_frequency": 2.8, "cubic_forces_at_classical_thermal_displacements_percent_of_harmonic": 19, "four_phonon_percent_of_heat_carrying_phonons_scattering": 7, "tunnelling_percent_of_conductivity": 11}, "ground_state": {"method": "r²SCAN", "program": "dft", "energy_above_hull_meV_per_atom": 107, "magnetic_order": "none"}, "notes_on_the_results": {"notes": ["The conductivity would be 7% higher without four-phonon scattering, and unchanged in the relaxation-time approximation.", "Our own correction for the longest sound waves, which phono3py's mesh samples poorly, gives 15% of the conductivity.", "The grains' walls are taken to scatter every phonon. The conductivity in grains includes 0.51 W/(m K) of tunnelling, which was calculated again with the walls' scattering added to the modes' widths. The values by axis within one grain include tunnelling.", "Tunnelling isn't calculated again for the mean values without four-phonon scattering and with one isotope of each element, but is held at 0.51 W/(m K).", "By the fitted force constants, the lowest optical mode at Γ is 75 cm⁻¹, moving the atoms mostly along c, with 82% of its kinetic energy on Hf and 15% on Sb; and the lowest mode of the waves that double the cell, at M, is 55 cm⁻¹, with 68% of its kinetic energy on Hf and 25% on In. A mode can be low because its atoms are heavy, so these shares needn't show which atom is held most loosely.", "A separate calculation of its harmonic spectrum, by frozen waves, found no imaginary mode at its own wavevectors."]}, "run_times": {"this_property": ["Drawing of randomly displaced supercells: 3 s on 4 vCPUs (AMD EPYC).", "r²SCAN single point, 76 runs: from 8 s (54 atoms, 2×2×2 k-mesh) to 44 s (90 atoms, 6 k-points) on 16 vCPUs, summing to 25 min.", "r²SCAN single point, 6 runs (54 atoms, 6 k-points): 28 to 34 s each on 4 vCPUs (Intel Xeon), summing to 3.1 min.", "r²SCAN DFPT permittivity and Born charges with their ground state (18 atoms, 75 k-points, further k-points of its own for the field's response): 21 s on 16 vCPUs (Intel Xeon).", "phono3py and FourPhonon, phonon Boltzmann transport with three-phonon scattering and randomly sampled four-phonon processes, after a fit of force constants to given forces (18 atoms, 405 three-phonon q-points): 4.5 min on 16 vCPUs (Intel Xeon).", "Together these used 8.3 vCPU-hours."]}}